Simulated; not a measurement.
{"series": "Exchange of X in Co(cod)X with NH3, in the gas", "what_changes": "the ligand X", "about": "These values are gathered from the members' own records, and the series may have further members that aren't given here. A pair of members is compared in the methods that have both. The methods disagree on it if two put it in opposite orders, each by more than any stated margin, and it's otherwise too close to tell if one is within that margin. Signs are counted likewise. A percentage is null where the mean size is within the margin. Agreement between methods doesn't show that they're right.", "quantities": [{"quantity": "the reaction's enthalpy at 298 K, in kJ/mol", "methods_and_checks": ["Single points, in Gaussian bases, on PBE0-D3(BJ) structures, with shared vibrational and spin–orbit terms. CCSD(T) is in a triple-zeta basis, with MP2's correction to quadruple zeta. A member may never have been made. The check that follows covers only the members that are marked as within it. On 30 measured exchange enthalpies (nearly all the mean, per ligand, of replacing all of a centre's halides, methyls or hydrides with HF or water), ωB97M-V is off by a mean of 5 kJ/mol (11%), and passes the marks that were set beforehand."], "members": [{"member": "CoCp(cod) (X = Cp)", "note": "ωB97M-V's reaction energy is 71 kJ/mol below CCSD(T)'s 240 (both electronic), so the main value is unsure. The methods disagree on the spin of Co(NH2)(cod): the broken-symmetry singlet (a mixture of spins, with ⟨S²⟩ = 0.62 in ωB97M-V) is lower in ωB97M(2). Every value is for the triplet. Its own record has more doubts.", "ωB97M-V": 161.1, "PBE0-D3(BJ)": 155.3, "r²SCAN-D4": 197.8, "ωB97M(2)": 358.9, "CCSD(T)": 232.0}, {"member": "Co(MeCp)(cod) (X = MeCp, methylcyclopentadienyl)", "note": "ωB97M-V's reaction energy is 74 kJ/mol below CCSD(T)'s 245 (both electronic), so the main value is unsure. The methods disagree on the spin of Co(NH2)(cod): the broken-symmetry singlet (a mixture of spins, with ⟨S²⟩ = 0.62 in ωB97M-V) is lower in ωB97M(2). Every value is for the triplet. Its own record has more doubts.", "ωB97M-V": 163.4, "PBE0-D3(BJ)": 156.2, "r²SCAN-D4": 199.2, "ωB97M(2)": 365.1, "CCSD(T)": 237.0}, {"member": "Co(acac)(cod) (X = acac, acetylacetonato)", "note": "The methods disagree on the spin of Co(acac)(cod): the singlet is lower in r²SCAN-D4 and ωB97M(2). Every value is for the triplet. The methods disagree on the spin of Co(NH2)(cod): the broken-symmetry singlet (a mixture of spins, with ⟨S²⟩ = 0.62 in ωB97M-V) is lower in ωB97M(2). Every value is for the triplet.", "ωB97M-V": 146.6, "PBE0-D3(BJ)": 135.5, "r²SCAN-D4": 144.0, "ωB97M(2)": 151.1}], "agreement": {"margin": 4.0, "all methods": {"on_each_member's_sign": {"agree": 3, "disagree": 0}, "on_each_pair's_order": {"agree": 2, "disagree": 0, "too_close_to_tell": 1}}, "PBE0-D3(BJ) against ωB97M-V": {"on_each_member's_sign": {"agree": 3, "disagree": 0}, "on_each_pair's_order": {"agree": 2, "disagree": 0, "too_close_to_tell": 1}, "mean_difference": -8.03, "mean_absolute_difference_as_percent_of_the_mean_size": 5.1, "mean_absolute_difference_in_changes_between_members_as_percent_of_their_mean_size": 31.5}, "r²SCAN-D4 against ωB97M-V": {"on_each_member's_sign": {"agree": 3, "disagree": 0}, "on_each_pair's_order": {"agree": 2, "disagree": 0, "too_close_to_tell": 1}, "mean_difference": 23.3, "mean_absolute_difference_as_percent_of_the_mean_size": 15.9, "mean_absolute_difference_in_changes_between_members_as_percent_of_their_mean_size": 233.9}, "ωB97M(2) against ωB97M-V": {"on_each_member's_sign": {"agree": 3, "disagree": 0}, "on_each_pair's_order": {"agree": 2, "disagree": 0, "too_close_to_tell": 1}, "mean_difference": 135.0, "mean_absolute_difference_as_percent_of_the_mean_size": 85.8, "mean_absolute_difference_in_changes_between_members_as_percent_of_their_mean_size": 1173.8}, "CCSD(T) against ωB97M-V": {"on_each_member's_sign": {"agree": 2, "disagree": 0}, "on_each_pair's_order": {"agree": 0, "disagree": 0, "too_close_to_tell": 1}, "mean_difference": 72.2, "mean_absolute_difference_as_percent_of_the_mean_size": 44.5, "mean_absolute_difference_in_changes_between_members_as_percent_of_their_mean_size": null}}}, {"quantity": "the saddle point's enthalpy over the separate reactants at 298 K, in kJ/mol", "methods_and_checks": ["Single points, in Gaussian bases, on PBE0-D3(BJ) structures, with shared vibrational and spin–orbit terms. CCSD(T) is in a triple-zeta basis, with MP2's correction to quadruple zeta. A member may never have been made. The check that follows covers only the members that are marked as within it. A check on 9 measured activation energies (of β-hydride elimination from alkyls of B, Al and Ga, and of the decay of SiH4, Si2H6 and GeH4) missed its marks, as only 5 gave a saddle in PBE0. With ωB97M-V added for such saddles, 9 of the same cases give one, and ωB97M-V is off by a mean of 10 kJ/mol (6.3%), and most on Si2H6, whose saddle lies under its products. Its changes between like molecules are 83% off, and too few are clear for a verdict. Any complex of the two reactants isn't calculated here. Where a Lewis acid meets a base such as NH3 or H2O, the barrier from their complex can be higher by 100 kJ/mol or more."], "members": [{"member": "CoCp(cod) (X = Cp)", "note": "The saddle is a singlet, and leads to products of that spin or to their complex. Reaching the triplet product needs a change of spin, and a saddle in that spin may lie lower. ωB97M-V's reaction energy is 71 kJ/mol below CCSD(T)'s 240 (both electronic), so the main value is unsure. Its own record has more doubts.", "ωB97M-V": 209.3, "PBE0-D3(BJ)": 195.9, "r²SCAN-D4": 196.6, "ωB97M(2)": 267.2, "CCSD(T)": 225.6}, {"member": "Co(MeCp)(cod) (X = MeCp, methylcyclopentadienyl)", "note": "The saddle is a singlet, and leads to products of that spin or to their complex. Reaching the triplet product needs a change of spin, and a saddle in that spin may lie lower. ωB97M-V's reaction energy is 74 kJ/mol below CCSD(T)'s 245 (both electronic), so the main value is unsure. Its own record has more doubts.", "ωB97M-V": 209.3, "PBE0-D3(BJ)": 194.8, "r²SCAN-D4": 195.1, "ωB97M(2)": 269.3, "CCSD(T)": 227.5}], "agreement": {"margin": 4.0, "all methods": {"on_each_member's_sign": {"agree": 2, "disagree": 0}, "on_each_pair's_order": {"agree": 0, "disagree": 0, "too_close_to_tell": 1}}, "PBE0-D3(BJ) against ωB97M-V": {"on_each_member's_sign": {"agree": 2, "disagree": 0}, "on_each_pair's_order": {"agree": 0, "disagree": 0, "too_close_to_tell": 1}, "mean_difference": -14.0, "mean_absolute_difference_as_percent_of_the_mean_size": 6.7, "mean_absolute_difference_in_changes_between_members_as_percent_of_their_mean_size": null}, "r²SCAN-D4 against ωB97M-V": {"on_each_member's_sign": {"agree": 2, "disagree": 0}, "on_each_pair's_order": {"agree": 0, "disagree": 0, "too_close_to_tell": 1}, "mean_difference": -13.5, "mean_absolute_difference_as_percent_of_the_mean_size": 6.4, "mean_absolute_difference_in_changes_between_members_as_percent_of_their_mean_size": null}, "ωB97M(2) against ωB97M-V": {"on_each_member's_sign": {"agree": 2, "disagree": 0}, "on_each_pair's_order": {"agree": 0, "disagree": 0, "too_close_to_tell": 1}, "mean_difference": 58.9, "mean_absolute_difference_as_percent_of_the_mean_size": 28.2, "mean_absolute_difference_in_changes_between_members_as_percent_of_their_mean_size": null}, "CCSD(T) against ωB97M-V": {"on_each_member's_sign": {"agree": 2, "disagree": 0}, "on_each_pair's_order": {"agree": 0, "disagree": 0, "too_close_to_tell": 1}, "mean_difference": 17.2, "mean_absolute_difference_as_percent_of_the_mean_size": 8.2, "mean_absolute_difference_in_changes_between_members_as_percent_of_their_mean_size": null}}}]}